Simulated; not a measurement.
{"formula": "V3Ir2Pt", "space_group": "P4/mmm", "property": "relaxed structure and formation energy", "method": {"name": "r²SCAN", "program": "dft", "known_error": "On magnetic metals in our tests, it missed measured formation enthalpies by 0.08 eV per atom and volumes by 2% on average. Its competing phases and elements may have used any of our builds. Put on one zero, their energies agreed within 0.13 meV per atom in nine of ten, but about one magnetic run in fifty ended in another state."}, "notes": ["A learned potential took the relaxation's first steps, and DFT finished it. No distortion of lower symmetry was looked for, except any that an order of spins or orbitals brings, so the crystal may be unstable against one.", "The values with spin–orbit coupling rest on a further run, with no atom moved and the spins started along c. All the others leave it out.", "The hull is built from a list of measured and predicted phases of these elements, in the same method. Most of those were relaxed by a learned potential and then loosely by DFT, which in a few left the potential's cell as it was.", "In our tests the cohesive energies of 22 transition metals missed by 0.4 eV per atom on average, and a compound carries its elements' errors in proportion.", "The states at the Fermi level are averaged over about 0.1 eV.", "A label such as V1 counts that element's sites, in the structure's order.", "The formation energy is relative to bcc V, fcc Ir and fcc Pt.", "Our list of phases has no other structure of this formula, so none was compared."], "caution": "Some of these results are doubtful; see the notes after them.", "values": {"formation_energy_eV_per_atom": -0.584, "energy_above_hull_meV_per_atom": 46, "cohesive_energy_eV_per_atom": 6.24, "band_gap_eV": 0.0, "states_at_fermi_level_per_eV_per_atom": 0.87, "unenhanced_sommerfeld_coefficient_mJ_per_K2_per_mol_of_atoms": 2.05, "density_g_per_cm3": 14.65, "volume_Å3_per_atom": 13.84, "magnetic_order": "antiferromagnetic", "kind_of_order_is_decided_in_this_method": true, "net_moment_μB_per_formula_unit": 0.0, "formation_energy_with_spin_orbit_eV_per_atom": -0.582, "band_gap_with_spin_orbit_eV": 0.0, "states_at_fermi_level_with_spin_orbit_per_eV_per_atom": 0.9, "dimensions_of_bonding": 3, "is_polar": false, "nearest_neighbours_Å": {"V–Ir": 2.65, "Pt–Pt": 2.73}, "neighbours": {"V1": "8 Ir at 2.66 Å and 4 V at 2.73 Å [cuboctahedron]", "V2": "4 Ir at 2.65 Å, 4 V at 2.73 Å and 4 Pt at 2.73 Å [cuboctahedron]", "Ir": "8 V (4 at 2.65 and 4 at 2.66 Å) and 4 Ir at 2.73 Å [cuboctahedron]", "Pt": "4 Pt at 2.73 Å and 8 V at 2.73 Å [cuboctahedron]"}, "shortest_distances_of_other_pairs_Å": {"Ir–Pt": 3.76}, "lowest_mixture_of_other_formulas": [{"formula": "VIr", "space_group": "Cmmm", "share_of_atoms": 0.667, "formation_energy_eV_per_atom": -0.605, "structure_is_from": "the Materials Project"}, {"formula": "VPt", "space_group": "Pmma", "share_of_atoms": 0.333, "formation_energy_eV_per_atom": -0.678, "structure_is_from": "the Materials Project"}], "energy_above_that_mixture_meV_per_atom": 46}, "structure": {"cell": {"a": 2.727, "c": 11.166}, "sites": [["V", "1a", 0, 0, 0], ["V", "2g", 0, 0, 0.3263], ["Ir", "2h", 0.5, 0.5, 0.1637], ["Pt", "1d", 0.5, 0.5, 0.5]], "relaxed_in": "r²SCAN", "before_relaxation": {"source": "a calculated one from the Alexandria database", "space_group": "P4/mmm", "cell": {"a": 2.734, "c": 11.29}, "sites": [["V", "1a", 0, 0, 0], ["V", "2g", 0, 0, 0.3272], ["Ir", "2h", 0.5, 0.5, 0.166], ["Pt", "1d", 0.5, 0.5, 0.5]]}}, "notes_on_the_results": {"notes": ["DFT often gives a metal weak moments that the real one lacks, so this one's may not be real."]}, "run_times": {"relaxation_and_ground_state": ["The learned potential PET-OMat, first guess at the structure, which DFT may not use (6 atoms): 8 s on 4 vCPUs (AMD EPYC).", "r²SCAN single point, 18 runs: from 8 s (6 atoms, 512 k-points, light settings) to 77 s (12 atoms, 256 k-points, spin-polarised, light settings) on 4 vCPUs (AMD EPYC), summing to 7.8 min.", "r²SCAN single point (12 atoms, 675 k-points, spin-polarised): 21 s on 16 vCPUs (AMD EPYC).", "r²SCAN relaxation, 4 runs (spin-polarised): from 10 s (6 atoms, 484 k-points, 5 steps) to 34 s (12 atoms, 675 k-points, 4 steps) on 16 vCPUs (AMD EPYC), summing to 81 s.", "r²SCAN relaxation (6 atoms, 484 k-points, 5 steps): 13 s on 4 vCPUs (AMD EPYC).", "r²SCAN single point with band energies (12 atoms, 675 k-points, bands at 119 k-points, spin-polarised): 36 s on 16 vCPUs (AMD EPYC).", "r²SCAN single point with density of states (12 atoms, 144 k-points, 1,152-point k-mesh for the density of states, spin-polarised): 21 s on 16 vCPUs (AMD EPYC).", "r²SCAN+SOC single point with density of states (12 atoms, 144 k-points, 1,152-point k-mesh for the density of states): 50 s on 16 vCPUs (AMD EPYC).", "Together these used 88 vCPU-minutes."]}}